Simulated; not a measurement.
{"material": "Ni(001) on OsO₂(101) (rutile structure)", "family": "metal films on metallic oxides", "design": {"metal": "Ni(001)", "substrate": "OsO2(101)"}, "interface": "Ni(001) on OsO₂(101) (rutile structure)", "metal_structure": "fcc", "model": "A clean film on a clean face, at 0 K. It is strained to a common cell with at least six of its atoms to a layer, and never to a smaller one or a multiple of that, even where the two lattices match, so it usually meets the face at many different sites. The work of adhesion is the work to part them, or twice the metal's surface energy if that is less. The contact angle follows from it by the Young–Dupré equation.", "method": "r²SCAN+rVV10 with PAW at 450 eV, in the DFT code. The learned potential PET-MAD searched for the face's reconstruction and the film's placing, and DFT relaxed the lowest that it found, with the ceramic's lower half held and the film's outer layers rigid. There is no dipole correction. Each material's crystal and surface energy, and an insulator's band edges, were calculated once beforehand, and aren't among this design's timed runs.", "check_against_measurements": {"summary": "No measurement of wetting was found for these crystals, so the values are unchecked. On insulating oxides and halides, the same method's changes were 0.73 J/m² off, against 0.84 for predicting none.", "properties": {}}, "known_limit": "There is no Hubbard U, and no spin unless the metal is a magnet, so the oxide's metal ions at the cut face may be poorly described.", "warnings": ["The pair was screened for reactions by a potential with no spin, which can miss this metal's."], "work_of_adhesion_J_per_m2": 2.92, "work_to_part_J_per_m2": 2.92, "work_to_part_before_sides_relax_J_per_m2": 3.69, "work_to_part_by_PET_MAD_J_per_m2": 2.58, "given_back_as_sides_relax_J_per_m2": {"film": 0.18, "ceramic": 0.59}, "contact_angle_degrees": 90, "metal_surface_energy_J_per_m2": 2.91, "ceramic_surface_energy_mean_of_both_faces_J_per_m2": 1.96, "first_layer_above_highest_ceramic_atom_angstrom": 1.47, "first_layer_to_nearest_ceramic_atom": {"Ni–O": {"least_angstrom": 1.81, "mean_angstrom": 2.11, "film_atoms": 12, "film_atoms_near_the_least": 9, "near_means_within_angstrom": 0.35}, "Ni–Os": {"least_angstrom": 2.47, "mean_angstrom": 2.62, "film_atoms": 12, "film_atoms_near_the_least": 10, "near_means_within_angstrom": 0.35}}, "in_the_top_angstrom_of_a_cell_of_the_bare_face": "2 O and 2 Os", "area_angstrom2": 73.2, "film_principal_strains": [0.0508, -0.034], "angle_as_laid_between_film_shortest_in_plane_bond_and_face_shortest_repeat_degrees": 22.3, "k_mesh": [5, 2, 1], "crystals": ["OsO₂ is indexed in P42/mnm, with a = 4.453 Å, c = 3.190 Å, as DFT relaxed it. It started from the Crystallography Open Database's entry 9007542, which PET-MAD relaxed first."], "structure_relaxed_by_PET_MAD": {"cell_angstrom": [[-5.478, 0.0, 0.0], [0.0, -13.36, 0.0], [0.0, 0.0, 26.901]], "elements": ["O", "O", "O", "O", "O", "O", "Os", "Os", "Os", "Os", "Os", "Os", "O", "O", "O", "O", "O", "O", "O", "O", "O", "O", "O", "O", "Os", "Os", "Os", "Os", "Os", "Os", "O", "O", "O", "O", "O", "O", "O", "O", "O", "O", "O", "O", "Os", "Os", "Os", "Os", "Os", "Os", "O", "O", "O", "O", "O", "O", "O", "O", "O", "O", "O", "O", "Os", "Os", "Os", "Os", "Os", "Os", "O", "O", "O", "O", "O", "O", "Ni", "Ni", "Ni", "Ni", "Ni", "Ni", "Ni", "Ni", "Ni", "Ni", "Ni", "Ni", "Ni", "Ni", "Ni", "Ni", "Ni", "Ni", "Ni", "Ni", "Ni", "Ni", "Ni", "Ni", "Ni", "Ni", "Ni", "Ni", "Ni", "Ni", "Ni", "Ni", "Ni", "Ni", "Ni", "Ni", "Ni", "Ni", "Ni", "Ni", "Ni", "Ni", "Ni", "Ni", "Ni", "Ni", "Ni", "Ni"], "positions_angstrom": [[-4.858, -5.778, 5.5], [-4.858, -1.325, 5.5], [-4.858, -10.231, 5.5], [-2.119, -5.355, 5.5], [-2.119, -0.902, 5.5], [-2.119, -9.808, 5.5], [-3.634, -9.009, 6.219], [-3.634, -4.556, 6.219], [-3.634, -0.103, 6.219], [-0.895, -6.577, 6.219], [-0.895, -2.124, 6.219], [-0.895, -11.03, 6.219], [-2.558, -7.563, 7.008], [-2.558, -3.11, 7.008], [-2.558, -12.016, 7.008], [-5.298, -8.023, 7.008], [-5.298, -3.57, 7.008], [-5.298, -12.476, 7.008], [-1.22, -5.833, 8.004], [-1.22, -1.38, 8.004], [-1.22, -10.286, 8.004], [-3.959, -5.3, 8.004], [-3.959, -0.847, 8.004], [-3.959, -9.753, 8.004], [-0.093, -8.896, 8.779], [-0.093, -4.443, 8.779], [-0.093, -13.349, 8.779], [-2.832, -6.69, 8.779], [-2.832, -2.237, 8.779], [-2.832, -11.144, 8.779], [-4.458, -7.534, 9.588], [-4.458, -3.08, 9.588], [-4.458, -11.987, 9.588], [-1.719, -8.052, 9.588], [-1.719, -3.599, 9.588], [-1.719, -12.506, 9.588], [-3.04, -5.828, 10.579], [-3.031, -1.378, 10.577], [-3.03, -10.279, 10.575], [-0.297, -5.3, 10.583], [-0.292, -0.85, 10.58], [-0.299, -9.761, 10.574], [-1.912, -8.898, 11.392], [-1.912, -4.456, 11.389], [-1.915, 0.006, 11.379], [-4.662, -6.676, 11.403], [-4.644, -2.221, 11.397], [-4.644, -11.149, 11.359], [-0.8, -7.514, 12.155], [-0.782, -3.056, 12.183], [-0.784, -11.973, 12.146], [-3.535, -8.067, 12.164], [-3.543, -3.63, 12.159], [-3.525, -12.52, 12.126], [-4.877, -5.85, 13.224], [-4.817, -1.336, 13.193], [-4.805, -10.323, 13.123], [-2.123, -5.365, 13.144], [-2.109, -0.829, 13.165], [-2.078, -9.716, 13.201], [-3.769, -8.968, 13.998], [-3.689, -4.511, 14.014], [-3.68, -13.375, 14.079], [-1.042, -6.683, 14.067], [-0.968, -2.153, 14.008], [-0.917, -11.07, 13.998], [-2.696, -7.528, 14.769], [-2.472, -3.156, 14.56], [-2.496, -11.939, 14.615], [-5.39, -8.155, 14.626], [-5.193, -3.495, 14.723], [-5.349, -12.557, 14.756], [-7.831, -3.228, 16.352], [-5.444, -2.144, 16.224], [-8.756, -1.008, 16.229], [-6.838, -5.432, 16.234], [-10.157, -4.406, 16.29], [-8.265, -8.798, 16.216], [-5.83, -7.557, 16.301], [-8.982, -6.382, 16.034], [-7.462, -11.056, 16.196], [-5.178, -9.914, 15.985], [-6.492, -13.457, 16.073], [-9.748, -12.136, 16.25], [-9.422, -2.67, 18.004], [-7.116, -1.545, 17.949], [-4.879, -0.455, 17.952], [-8.499, -4.912, 17.966], [-6.22, -3.787, 18.005], [-9.845, -8.248, 17.966], [-7.568, -7.125, 17.949], [-5.251, -6.008, 17.975], [-9.009, -10.46, 17.912], [-6.668, -9.366, 17.919], [-8.056, -12.7, 17.937], [-5.806, -11.577, 17.933], [-7.815, -3.232, 19.668], [-5.532, -2.118, 19.668], [-8.728, -1.005, 19.668], [-6.902, -5.458, 19.668], [-10.097, -4.345, 19.668], [-8.271, -8.798, 19.668], [-5.989, -7.685, 19.668], [-9.184, -6.572, 19.668], [-7.358, -11.025, 19.668], [-5.076, -9.912, 19.668], [-6.445, -13.251, 19.668], [-9.641, -12.138, 19.668], [-9.412, -2.675, 21.401], [-7.13, -1.562, 21.401], [-4.848, -0.448, 21.401], [-8.5, -4.902, 21.401], [-6.217, -3.788, 21.401], [-9.869, -8.242, 21.401], [-7.586, -7.128, 21.401], [-5.304, -6.015, 21.401], [-8.956, -10.468, 21.401], [-6.674, -9.355, 21.401], [-8.043, -12.695, 21.401], [-5.76, -11.582, 21.401]]}, "structure_relaxed_by_DFT": {"cell_angstrom": [[-5.478, 0.0, 0.0], [0.0, -13.36, 0.0], [0.0, 0.0, 26.901]], "elements": ["O", "O", "O", "O", "O", "O", "Os", "Os", "Os", "Os", "Os", "Os", "O", "O", "O", "O", "O", "O", "O", "O", "O", "O", "O", "O", "Os", "Os", "Os", "Os", "Os", "Os", "O", "O", "O", "O", "O", "O", "O", "O", "O", "O", "O", "O", "Os", "Os", "Os", "Os", "Os", "Os", "O", "O", "O", "O", "O", "O", "O", "O", "O", "O", "O", "O", "Os", "Os", "Os", "Os", "Os", "Os", "O", "O", "O", "O", "O", "O", "Ni", "Ni", "Ni", "Ni", "Ni", "Ni", "Ni", "Ni", "Ni", "Ni", "Ni", "Ni", "Ni", "Ni", "Ni", "Ni", "Ni", "Ni", "Ni", "Ni", "Ni", "Ni", "Ni", "Ni", "Ni", "Ni", "Ni", "Ni", "Ni", "Ni", "Ni", "Ni", "Ni", "Ni", "Ni", "Ni", "Ni", "Ni", "Ni", "Ni", "Ni", "Ni", "Ni", "Ni", "Ni", "Ni", "Ni", "Ni"], "positions_angstrom": [[-4.858, -5.778, 5.5], [-4.858, -1.325, 5.5], [-4.858, -10.231, 5.5], [-2.119, -5.355, 5.5], [-2.119, -0.902, 5.5], [-2.119, -9.808, 5.5], [-3.634, -9.009, 6.219], [-3.634, -4.556, 6.219], [-3.634, -0.103, 6.219], [-0.895, -6.577, 6.219], [-0.895, -2.124, 6.219], [-0.895, -11.03, 6.219], [-2.558, -7.563, 7.008], [-2.558, -3.11, 7.008], [-2.558, -12.016, 7.008], [-5.298, -8.023, 7.008], [-5.298, -3.57, 7.008], [-5.298, -12.476, 7.008], [-1.22, -5.833, 8.004], [-1.22, -1.38, 8.004], [-1.22, -10.286, 8.004], [-3.959, -5.3, 8.004], [-3.959, -0.847, 8.004], [-3.959, -9.753, 8.004], [-0.093, -8.896, 8.779], [-0.093, -4.443, 8.779], [-0.093, -13.349, 8.779], [-2.832, -6.69, 8.779], [-2.832, -2.237, 8.779], [-2.832, -11.144, 8.779], [-4.458, -7.534, 9.588], [-4.458, -3.08, 9.588], [-4.458, -11.987, 9.588], [-1.719, -8.052, 9.588], [-1.719, -3.599, 9.588], [-1.719, -12.506, 9.588], [-3.056, -5.829, 10.584], [-3.046, -1.375, 10.58], [-3.05, -10.282, 10.578], [-0.312, -5.297, 10.588], [-0.305, -0.847, 10.583], [-0.318, -9.76, 10.576], [-1.941, -8.903, 11.396], [-1.939, -4.456, 11.383], [-1.938, 0.008, 11.379], [-4.691, -6.676, 11.403], [-4.665, -2.219, 11.394], [-4.676, -11.146, 11.361], [-0.833, -7.524, 12.146], [-0.808, -3.059, 12.176], [-0.821, -11.978, 12.145], [-3.574, -8.066, 12.156], [-3.58, -3.626, 12.154], [-3.552, -12.509, 12.141], [-4.925, -5.848, 13.227], [-4.869, -1.342, 13.189], [-4.892, -10.32, 13.116], [-2.166, -5.338, 13.151], [-2.156, -0.823, 13.157], [-2.154, -9.725, 13.21], [-3.843, -8.988, 13.988], [-3.734, -4.506, 14.032], [-3.738, -13.38, 14.061], [-1.106, -6.658, 14.06], [-1.039, -2.148, 13.99], [-0.972, -11.058, 14.026], [-2.755, -7.563, 14.761], [-2.564, -3.105, 14.564], [-2.545, -11.958, 14.656], [-5.45, -8.113, 14.605], [-5.273, -3.497, 14.734], [-5.404, -12.561, 14.763], [-7.904, -3.274, 16.359], [-5.505, -2.146, 16.261], [-8.803, -1.044, 16.268], [-6.911, -5.448, 16.296], [-10.221, -4.424, 16.314], [-8.296, -8.802, 16.247], [-5.909, -7.591, 16.307], [-9.079, -6.418, 16.089], [-7.522, -11.041, 16.251], [-5.243, -9.952, 16.031], [-6.553, -13.445, 16.105], [-9.761, -12.136, 16.282], [-9.47, -2.689, 18.031], [-7.16, -1.576, 17.973], [-4.923, -0.481, 17.952], [-8.554, -4.923, 18.002], [-6.271, -3.805, 18.027], [-9.895, -8.26, 17.977], [-7.613, -7.134, 17.976], [-5.309, -6.03, 17.998], [-9.051, -10.47, 17.957], [-6.721, -9.379, 17.958], [-8.101, -12.723, 17.962], [-5.851, -11.599, 17.956], [-7.864, -3.246, 19.712], [-5.581, -2.133, 19.712], [-8.776, -1.02, 19.712], [-6.95, -5.473, 19.712], [-10.146, -4.36, 19.712], [-8.32, -8.813, 19.712], [-6.038, -7.7, 19.712], [-9.233, -6.586, 19.712], [-7.407, -11.039, 19.712], [-5.124, -9.926, 19.712], [-6.494, -13.266, 19.712], [-9.69, -12.153, 19.712], [-9.461, -2.69, 21.445], [-7.179, -1.576, 21.445], [-4.896, -0.463, 21.445], [-8.548, -4.916, 21.445], [-6.266, -3.803, 21.445], [-9.918, -8.256, 21.445], [-7.635, -7.143, 21.445], [-5.353, -6.03, 21.445], [-9.005, -10.483, 21.445], [-6.722, -9.369, 21.445], [-8.092, -12.709, 21.445], [-5.809, -11.596, 21.445]]}, "run_times": ["search of a film's placings with PET-MAD (120 atoms): 157 s on 16 vCPUs (AMD EPYC).", "r²SCAN+rVV10 relaxation of a slab (120 atoms): 1,368 s on 60 vCPUs (Intel Xeon).", "r²SCAN+rVV10 relaxation of a slab, 4 runs (48 to 72 atoms): 77 to 1,622 s each on 16 vCPUs (AMD EPYC, Intel Xeon).", "r²SCAN+rVV10 relaxation of a slab (72 atoms): 2,456 s on 16 vCPUs (AMD EPYC)."]}